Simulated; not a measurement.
{"formula": "RbSrCl3", "space_group": "Pnma", "property": "Seebeck coefficient against doping and temperature", "of": {"carriers": "holes"}, "method": {"name": "Boltzmann equation at a constant relaxation time, on HSE06's bands with spin–orbit coupling, as our own script fitted them to its levels and r²SCAN's", "program": "The DFT code and BoltzTraP2 26.3.1", "known_error": "In our only tests with gaps over 1 eV in r²SCAN, on three oxides and TiCoSb, whose gaps reach 2.2 eV, it fell short of all 14 measured coefficients, typically by a third. Our checks add no k-points between the lines that a note describes, so a value can occasionally be off by several times what they show, above all where many bands cross near an edge, as in a supercell."}, "notes": ["Each mass is that of one parabolic band with as many holes and the same conductivity or Seebeck coefficient.", "The values without an axis are for grains of all orientations side by side.", "While one sign of carrier conducts, the coefficient depends on how the relaxation time changes with energy, and not on its length. The second set of values has scattering in proportion to the density of states, which in doped crystals missed measurements by more, nearly always falling short, and sometimes had the wrong sign.", "Doping only moves the Fermi level in the static crystal's bands, which is crude at 10²¹ per cm³. Phonon drag and polarons are left out, and whether the crystal can be so doped or so heated isn't calculated.", "The remaining notes are on the crystal's structure and ground state.", "The gap of a halide in r²SCAN+rVV10 is typically 25 to 35% too narrow, by our tests."], "caution": "Some of these results are doubtful; see the notes after them.", "values": {"net_doping_per_cm3": [1e+18, 1e+19, 1e+20, 1e+21], "seebeck_coefficient_microvolt_per_K": {"300 K": [711, 513, 319, 152], "600 K": [839, 640, 443, 252], "900 K": [903, 704, 506, 311]}, "seebeck_coefficient_with_scattering_by_density_of_states_microvolt_per_K": {"300 K": [610, 412, 217, 41], "600 K": [742, 544, 346, 156], "900 K": [824, 625, 428, 236]}, "seebeck_coefficient_by_axis_microvolt_per_K": {"a": {"300 K": [727, 529, 334, 157], "600 K": [848, 650, 452, 260], "900 K": [916, 717, 519, 325]}, "b": {"300 K": [697, 499, 306, null], "600 K": [null, null, null, null], "900 K": [null, null, null, null]}, "c": {"300 K": [723, 525, 330, 150], "600 K": [845, 646, 449, 258], "900 K": [908, 709, 511, 316]}}, "conductivity_over_relaxation_time_1e18_per_ohm_m_s": {"300 K": [0.003, 0.029, 0.28, 2.0], "600 K": [0.0012, 0.012, 0.12, 1.1], "900 K": [0.00085, 0.0085, 0.085, 0.81]}, "conductivity_over_relaxation_time_by_axis_1e18_per_ohm_m_s": {"a": {"300 K": [0.0021, 0.021, 0.2, 1.5], "600 K": [0.00093, 0.0093, 0.092, 0.85], "900 K": [0.0007, 0.007, 0.07, 0.67]}, "b": {"300 K": [0.0044, 0.043, 0.41, null], "600 K": [null, null, null, null], "900 K": [null, null, null, null]}, "c": {"300 K": [0.0024, 0.024, 0.23, 1.7], "600 K": [0.001, 0.01, 0.1, 0.93], "900 K": [0.00075, 0.0075, 0.075, 0.72]}}, "fermi_level_below_the_valence_band_top_eV": {"300 K": [-0.15, -0.09, -0.03, 0.03], "600 K": [-0.4, -0.28, -0.16, -0.04], "900 K": [-0.65, -0.48, -0.3, -0.11]}, "conductivity_mass_in_electron_masses": {"300 K": [9.5, 9.6, 10, 14], "600 K": [23, 24, 24, 26], "900 K": [33, 33, 33, 35]}, "seebeck_mass_in_electron_masses": {"300 K": [5.4, 5.4, 5.5, 6.2], "600 K": [7.2, 7.2, 7.3, 7.4], "900 K": [7.9, 7.9, 7.9, 8.0]}, "highest_power_factor_over_relaxation_time_1e10_W_per_m_K2_s": {"300 K": 4.6, "600 K": 6.8, "900 K": 7.9}, "doping_at_that_power_factor_per_cm3": {"300 K": 7e+20, "600 K": 1e+21, "900 K": 1e+21}, "seebeck_coefficient_at_that_power_factor_microvolt_per_K": {"300 K": 174, "600 K": 252, "900 K": 311}, "gap_of_these_bands_eV": 6.76}, "structure": {"cell": {"a": 7.98, "b": 10.88, "c": 7.514}, "sites": [["Rb", "4c", 0.0733, 0.25, 0.4746], ["Sr", "4a", 0, 0, 0], ["Cl", "4c", 0.4646, 0.25, 0.6088], ["Cl", "8d", 0.1981, 0.5558, 0.6918]], "relaxed_in": "r²SCAN+rVV10", "starting_structure": "a calculated one from the Materials Cloud three-dimensional crystals database, as copied in the data set Massive Atomic Diversity"}, "ground_state": {"method": "r²SCAN+rVV10", "program": "dft", "energy_above_hull_meV_per_atom": 33, "magnetic_order": "none"}, "notes_on_the_results": {"notes": ["The holes are so heavy that they may hop rather than move in bands, which the calculation assumes.", "The bands are r²SCAN's, corrected by a fit to HSE06's own levels at 35 k-points. Near the edges the fit misses a point that is left out of it by about 1 meV, on average.", "The bands have a gap of 6.76 eV, against a gap of 6.13 eV in r²SCAN with spin–orbit coupling.", "Within 0.3 eV of their top, the valence bands have maxima at Γ (one valley), at Γ (one valley, 0.03 eV lower), at the zone-boundary point k = (0.5, 0.5, 0) (one valley, shared by 2 bands, 0.09 eV lower), at the zone-boundary point k = (0, 0.5, 0.5) (one valley, shared by 2 bands, 0.10 eV lower) and further off at other points. Here k is in the reciprocal axes of the conventional cell. Valleys with a barrier of under 15 meV between them count as one. Where two bands cross, the interpolation can make the crossing look like a valley.", "The sums count the calculated bands' states within 1.2 eV of the band edges, with BoltzTraP2's limit on the Fermi function's argument (fd._FD_XMAX) set to 60. For the second set, our script finds the mean squared velocity at each energy in bins of 0.005 meV, on up to eight randomly shifted k-meshes.", "BoltzTraP2 interpolated the bands from 205 k-points that symmetry leaves distinct, and misses further points near the edges by about 1 meV. The crystal's lattice planes lie up to 10.9 Å apart, so each k-point near a band edge was put on a line of 12 across the zone, at right angles to those planes. As a check, the sums were repeated with lines of half as many, and with a Fourier series that is smoother from one line to the next, each time with other random shifts. That changes the given tables of Seebeck coefficients and conductivities by 5% or less, with a coefficient's size taken as at least 86 μV/K and at most 500. Any that it changes by over 5%, or doesn't give, is null, as is an axis's coefficient wherever its conductivity is. So is any mass or power factor that rests on one, or itself changes by over 10%, or whose best doping isn't settled.", "The highest power factor is sought among the dopings of 10¹⁷ to 10²¹ per cm³ that give the coefficient the carriers' own sign, and leave the Fermi level within 0.5 eV of the gap. At 600 and 900 K it is still rising at one of those limits."]}, "run_times": {"this_property": ["r²SCAN single point (20 atoms, 3×3×3 k-mesh): 15 s on 4 vCPUs (AMD EPYC).", "r²SCAN single point (20 atoms, 72 k-points): 7 s on 16 vCPUs (AMD EPYC).", "r²SCAN single point with band energies (20 atoms, 3×3×3 k-mesh, bands at 54 k-points): 14 s on 16 vCPUs (AMD EPYC).", "r²SCAN single point with band energies (20 atoms, 3×3×3 k-mesh, bands at 9 k-points): 17 s on 4 vCPUs (AMD EPYC).", "r²SCAN+SOC single point with band energies, 4 runs (20 atoms, 3×3×3 k-mesh): from 33 s (bands at 5 k-points) to 75 s (bands at 49 k-points) on 16 vCPUs (Intel Xeon), summing to 3.5 min.", "Gaussian-process model of a hybrid's correction to the bands, 3 runs: 1 to 2 s each on 4 vCPUs (AMD EPYC), summing to 5 s.", "HSE06+SOC single point with band energies, 3 runs (20 atoms, 8 k-points, light settings): from 3.5 min (bands at 9 k-points) to 5.4 min (bands at 12 k-points) on 32 vCPUs (Intel Xeon), summing to 13 min.", "r²SCAN+SOC single point with band energies, 2 runs (20 atoms, 3×3×3 k-mesh): 3.6 min (bands at 71 k-points) and 4.2 min (bands at 70 k-points) on 16 vCPUs (Intel Xeon).", "BoltzTraP2, band interpolation and Boltzmann transport, 3 runs (20 atoms, 35 bands): from 25 s (205 irreducible k-points) to 28 s (143 irreducible k-points) on 4 vCPUs (AMD EPYC), summing to 79 s.", "BoltzTraP2, band interpolation and search for valleys (20 atoms, 35 bands, 70 irreducible k-points): 2 s on 4 vCPUs (AMD EPYC).", "Together these used 10 vCPU-hours."]}}